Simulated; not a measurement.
{"formula": "Dy3InN", "space_group": "Pm-3m", "property": "optical response and colour of a metal", "method": {"name": "r²SCAN", "program": "our DFT code", "known_error": "In our tests on 21 metals, its reflectance near 633 nm missed the measured one by 4 percentage points in the median, but by 19 to 28 in copper, TiN and AuAl₂, and in an earlier test by 38 in VN."}, "notes": ["The spectrum is that of independent particles, without local fields or spin–orbit coupling. The free electrons' damping isn't calculated, but taken as 0.1 eV. The transitions between bands are smeared by 0.1 eV, and their lifetimes, which would smooth peaks and dips, are left out.", "A reflectance is a flat surface's at normal incidence, and the colour is that of its mirror reflection in daylight. They and ε are means over polarisations. The film is free-standing and has that mean ε, and the sunlight is AM1.5G. The sphere is far smaller than the wavelength, and a value for a range is a mean over photon energy. The dip is the lowest clear local minimum from 390 to 750 nm, and its place is only rough.", "The 4f electrons of Dy are held in the core, so every transition from or to them is missing.", "The lowest plasmon is taken as the first energy at which ε₁ rises through zero with an ε₂ under 2, or under 5 if that zero is sharp. The strongest peak of energy loss can lie far higher.", "The remaining notes are on the crystal's structure and ground state.", "Dy is calculated as trivalent, with its 4f electrons held in the core, so their moment and levels are left out. Its PAW file is pslibrary's, regenerated with an added f projector that was set by agreement with VASP."], "values": {"unscreened_plasma_energy_of_free_electrons_eV": 3.3, "lowest_plasmon_eV": 0.74, "interband_onset_eV": 1.11, "width_of_clear_window_above_plasmon_eV": 0.36, "reflectance_percent": {"450 nm": 50, "550 nm": 58, "633 nm": 58, "650 nm": 57}, "permittivity_at_633_nm": {"ε1": 7.0, "ε2": 31}, "dip_in_reflectance": {"wavelength_nm": 470, "reflectance_percent": 48}, "interband_ε2": {"0.5 eV": 0.01, "0.75 eV": 0.0, "1 eV": 0.05, "1.25 eV": 7.2, "1.5 eV": 14, "2 eV": 29, "3 eV": 13, "5 eV": 7.9}, "colour_CIELAB": {"L*": 80, "a*": -1, "b*": 6, "C*": 6}, "sunlight_absorbed_by_an_opaque_piece_percent": 51, "daylight_through_a_10_nm_film_percent": 20, "absorption_of_a_small_sphere_in_water_um2_per_um3": {"400 to 700 nm": 15, "700 to 1350 nm": 1.8}, "mean_interband_ε2_from_800_to_2500_nm": 3.9}, "structure": {"cell": {"a": 4.791}, "sites": [["Dy", "3c", 0, 0.5, 0.5], ["In", "1a", 0, 0, 0], ["N", "1b", 0.5, 0.5, 0.5]], "relaxed_in": "r²SCAN", "starting_structure": "a measured one from the Crystallography Open Database"}, "ground_state": {"method": "r²SCAN", "program": "our DFT code", "energy_above_hull_meV_per_atom": 0, "magnetic_order_without_4f_moments": "none"}, "notes_on_the_results": {"notes": ["With the transitions between bands, the lowest plasmon lies at 0.74 eV, where the mean ε₁ rises through zero and ε₂, with the free electrons' part, is 2.6. With such a loss a zero counts only if its width is under a fifth of its energy, and this one's width is 0.09 eV, which depends on the assumed damping.", "Up to 8 eV, the mean ε₂ of the transitions between bands has local peaks of 32 at 1.9 eV, 8.5 at 4.3 eV and 4.1 at 7.7 eV. It first reaches 1 at 1.11 eV. It stays under 1 from the plasmon up to 1.11 eV, which is a clear window of 0.36 eV.", "Between 0.5 and 5 eV, a small sphere of it in water absorbs with its most prominent peak at 0.70 eV, where its cross-section for each volume is 23 μm² per μm³ and ε is −2.8 + 3.1i. By 5 eV that cross-section has risen further, to 66. The sphere's plasmon needs ε₁ near −3.5 and a small ε₂."]}, "run_times": {"this_property": ["Our DFT code, r²SCAN single point with independent-particle optics (5 atoms, 9×9×9 k-mesh, 47 empty bands): 2.2 min on 4 vCPUs (AMD EPYC)."]}}